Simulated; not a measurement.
{"formula": "BaZrS3", "space_group": "Pnma", "property": "surface energy and band edges", "of": {"face": "(1 0 0)", "termination": "2 S, with Ba at 1.16 Å beneath it as cut"}, "method": {"name": "r²SCAN+rVV10 on a slab, with HSE06 for the band edges that are marked so", "program": "dft", "known_error": "In our tests on ten faces, ionisation energies were on average 0.4 eV off in HSE06 and 0.8 in r²SCAN, and up to 1.1 and 1.7 too low (MgO), and seven faces' affinities 0.3 and 0.4 eV off on average, and up to 0.9 and 1.2; the surface energy is untested."}, "notes": ["The band edges are the crystal's own, and leave out the face's states in the gap.", "The cut breaks 8.6 Ba–S (3.22 to 3.39 Å) and 5.7 Zr–S (2.55 Å) bonds per nm², besides 2.9 Ba–S (3.95 Å) contacts, for the two new faces together.", "The slab is bare and stoichiometric. A learned potential (PET-OMat) chose its cut and starting positions, from which r²SCAN+rVV10 relaxed it, with its middle held. A reconstruction may have been missed.", "The remaining notes are on the crystal's structure and ground state.", "The gap in r²SCAN+rVV10 is typically 20 to 30% too narrow, by our tests."], "values": {"surface_energy_J_per_m2": 0.75, "ionisation_energy_eV": 6.41, "electron_affinity_eV": 5.08, "ionisation_energy_hse06_eV": 6.73, "electron_affinity_hse06_eV": 4.93, "gap_at_face_eV": 1.07, "filled_surface_states_above_valence_top_eV": 0.26, "tensile_surface_stress_averaged_over_directions_N_per_m": 0.5, "outer_atoms_move_out_from_slab_middle_A": {"S": -0.14}}, "structure": {"cell": {"a": 7.098, "b": 9.993, "c": 7.011}, "sites": [["Ba", "4c", 0.0467, 0.25, 0.4902], ["Zr", "4a", 0, 0, 0], ["S", "4c", 0.4951, 0.25, 0.5633], ["S", "8d", 0.2105, 0.533, 0.7105]], "relaxed_in": "r²SCAN+rVV10", "starting_structure": "a calculated one from the Materials Project", "slab": {"atoms": 60, "thickness_A": 21.3, "surface_cell": {"a": 7.01, "b": 9.99, "gamma": 90.0}}}, "ground_state": {"method": "r²SCAN+rVV10", "program": "dft", "energy_above_hull_meV_per_atom": 0, "magnetic_order": "none"}, "run_times": {"this_property": ["The learned potential PET-OMat, first guess at the structure, which DFT may not use (20 atoms): 12 s on 4 vCPUs (AMD EPYC).", "The learned potential PET-OMat, screening and relaxations of candidate slabs, 3 runs (at most 128 atoms): from 69 s (1 face) to 8.1 min (12 faces) on 16 vCPUs (AMD EPYC), summing to 11 min.", "r²SCAN+rVV10 relaxation in a fixed cell (40 atoms, 6 k-points, cell with vacuum, 6 steps): 1.7 min on 4 vCPUs (AMD EPYC).", "r²SCAN+rVV10 relaxation in a fixed cell, 5 runs (cell with vacuum): from 36 s (40 atoms, 9 k-points, 7 steps) to 1.9 min (60 atoms, 16 k-points, 8 steps) on 16 vCPUs (AMD EPYC), summing to 5.0 min.", "r²SCAN+rVV10 single point, 7 runs: from 14 s (20 atoms, 36 k-points) to 1.9 min (40 atoms, 9 k-points, cell with vacuum) on 4 vCPUs, summing to 4.3 min.", "r²SCAN+rVV10 single point, 7 runs (cell with vacuum): from 16 s (40 atoms, 9 k-points) to 70 s (60 atoms, 16 k-points) on 16 vCPUs (AMD EPYC), summing to 4.0 min.", "r²SCAN+rVV10 single point with band energies, 3 runs (60 atoms, cell with vacuum): from 68 s to 94 s (both of those: 9 k-points, bands at 14 k-points) on 16 vCPUs (AMD EPYC), summing to 4.2 min.", "r²SCAN+rVV10 single point with band energies, 2 runs (20 atoms, bands at 1 k-point): 16 s (3×3×3 k-mesh) and 21 s (32 k-points) on 4 vCPUs (AMD EPYC).", "HSE06 single point with band energies (20 atoms, 32 k-points, bands at 4 k-points): 31 s on 32 vCPUs (AMD EPYC).", "HSE06 single point, 3 runs (40 atoms, cell with vacuum): from 9.8 min (4 k-points) to 22 min (9 k-points) on 16 vCPUs (AMD EPYC), summing to 41 min.", "Together these used 18 vCPU-hours.", "These runs were for 3 cuts of its faces together."]}}